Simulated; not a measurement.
{"material": "amorphous SiO₂/largely crystalline HfO₂ with an oxide layer of 75% Be and 25% Mg", "family": "dipole layers between amorphous silica and largely crystalline hafnia", "design": {"dopant": "Be", "codopant": "Mg", "share": 25}, "added_cations_1e14_per_cm2": {"Be": 5.44, "Mg": 1.81}, "method": "Learned potentials made this structure. NEP89 quenched the two films, and PET-MAD relaxed them, and then, with every mass set to 25 u, melted the middle of the stack at 5000 K, held it at 3200 K for 4.5 ps, cooled it to 1400 K in 9 ps and then to 100 K, and relaxed it. r²SCAN at 500 eV (PAW, Γ point, dipole correction) then relaxed it for up to 12 steps, towards 0.12 eV/Å. Atoms tagged 0 stayed where the potentials put them, and those tagged 2 moved as one body. The undoped stacks' and crystalline oxides' values were calculated beforehand in the DFT code, with the same PAW files. A threshold shift is the vacuum step of a blank, which is the same stack with a layer of HfO₂, less this stack's.", "check_against_measurements": "This method missed its check: for six elements, differences between mean shifts were 0.32 V off, where 0.25 was allowed and predicting no change gives 0.44. That supports a large change's direction, and not its size. The other quantities are unchecked. No measured shift was compared for Be.", "limits": "There is no silicon channel, gate metal or fixed charge, and the layer was put at the interface by hand. The potentials have no explicit long-range electrostatics. PET-MAD's energies favour large dipoles more than r²SCAN's do, so it probably exaggerates differences between layers. The slab's free faces can set its gap. The melt's height is fixed by an assumed volume for each oxide, which the added thickness mostly repeats.", "note": "This is one small glass. Its step scatters from glass to glass by 0.6 to 1.2 V, depending on the layer, so only the mean of many is a prediction. A state's shares are as the DFT code divides it among the atoms, and another division would give other shares.", "zero_of_the_shifts": "The blank only adds HfO₂ to HfO₂, which should shift nothing, yet its vacuum step lies 0.26 ± 0.05 V from that of the stack with no layer, for an unknown cause. So the zero of these shifts is unsure by about that much, and those from the blank were mostly more negative than the measured ones.", "threshold_shift_of_all_cells_V": {"mean": 0.016, "standard_error": 0.08, "cells": 127, "mean_from_the_stack_with_no_layer": 0.277}, "r2SCAN": {"vacuum_step_hafnia_less_silica_eV": -1.049, "slab_gap_eV": 4.08, "highest_filled_state_shares": {"O": 0.94, "Si": 0.0, "Hf": 0.02, "Be": 0.03, "Mg": 0.0}, "lowest_empty_state_shares": {"O": 0.37, "Si": 0.0, "Hf": 0.62, "Be": 0.0, "Mg": 0.0}, "threshold_shift_V": -0.241, "largest_force_left_eV_per_angstrom": 0.056, "dopants": {"Be": {"effective_coordination_number": 3.5, "oxygen_bond_angstrom": 1.627, "share_of_its_oxygens_on_Si": 0.29, "share_of_its_oxygens_on_Hf": 0.64}, "Mg": {"effective_coordination_number": 4.02, "oxygen_bond_angstrom": 2.065, "share_of_its_oxygens_on_Si": 0.33, "share_of_its_oxygens_on_Hf": 0.67}}, "Si_O_Si_bridges": 44, "oxygens_on_one_Si": 8, "O_O_bonds": 0}, "structure_from_the_learned_potentials": {"cell_angstrom": [10.5, 10.5, 28.0], "elements": "O Si O Si O O O Si Si Si Si O O O O O O O Si O O O O O O O O Si Si O O O Si Si Si Si O O O O O Si O Si Si O O Si O O O Si Si Si O O Si O O O O O O O O O O Si Si O O Si O O O Hf Hf O O O O Hf Hf O O Hf O O O Hf Hf O Hf O O O O O O Hf Hf Hf O Hf Hf O O O O O O O O O Hf Hf Hf O O O O Hf Hf O O O Hf O O Hf O Hf Hf O Hf O O O O Hf O O O O Be Be Be O O O O O O O Be Be O Mg Mg Be", "tags": "0001110010001000011100110010001011000011000011100001111111001111101111101221112211222212211111211122221112111111111222212222221111212121221222221111111111111111", "positions_angstrom": [[5.39, 8.342, 6.055], [2.246, 3.444, 6.139], [2.34, 6.485, 8.123], [2.467, 9.313, 11.547], [8.974, 5.343, 10.819], [7.464, 0.442, 14.992], [1.194, 2.421, 5.421], [0.856, 8.887, 6.637], [7.698, 4.489, 10.335], [4.861, 2.137, 6.753], [2.404, 6.354, 6.494], [0.125, 1.775, 7.746], [7.279, 0.383, 10.286], [1.341, 10.381, 6.2], [5.27, 7.155, 8.37], [6.27, 3.005, 6.765], [5.158, 4.375, 8.614], [3.366, 3.114, 10.387], [2.476, 1.95, 11.135], [5.774, 9.34, 13.484], [3.773, 2.955, 5.846], [7.704, 4.504, 8.649], [9.574, 9.773, 10.648], [3.641, 5.122, 12.201], [3.962, 6.274, 6.125], [1.108, 8.76, 8.235], [2.421, 8.305, 10.263], [6.443, 4.4, 7.618], [5.823, 9.786, 6.668], [7.312, 9.922, 6.08], [5.679, 2.35, 10.569], [1.628, 7.661, 5.899], [5.285, 5.278, 12.337], [5.354, 3.147, 14.641], [0.986, 2.712, 8.726], [5.941, 8.342, 9.226], [6.418, 5.698, 6.626], [5.719, 9.681, 8.297], [2.931, 0.398, 11.375], [1.025, 9.294, 12.276], [4.353, 1.982, 8.304], [0.433, 1.247, 6.243], [5.031, 0.62, 6.195], [8.786, 10.09, 6.632], [9.915, 9.457, 12.184], [5.36, 8.47, 10.749], [3.508, 8.607, 12.551], [1.553, 7.498, 9.136], [9.752, 8.802, 6.369], [9.444, 0.815, 5.78], [1.853, 4.984, 5.804], [2.212, 4.446, 12.667], [0.03, 5.161, 10.414], [5.102, 8.38, 12.358], [2.199, 2.763, 12.56], [0.44, 2.721, 15.83], [7.06, 1.72, 11.147], [8.05, 2.977, 10.863], [0.121, 3.906, 9.373], [8.699, 10.322, 8.248], [7.559, 8.333, 9.487], [5.466, 6.84, 12.897], [7.205, 1.208, 12.688], [0.395, 6.614, 9.792], [1.312, 1.783, 10.022], [2.088, 3.343, 7.738], [1.034, 4.931, 11.666], [8.287, 9.79, 9.679], [4.687, 3.025, 9.476], [6.311, 5.109, 11.038], [5.693, 4.112, 13.345], [5.295, 6.881, 6.768], [9.637, 6.651, 16.543], [7.864, 0.508, 22.575], [7.536, 9.258, 20.761], [5.155, 5.911, 18.303], [7.248, 0.421, 17.03], [1.168, 7.457, 18.775], [10.305, 0.513, 22.524], [5.008, 9.264, 20.565], [2.331, 1.988, 17.427], [10.496, 4.658, 15.509], [1.174, 4.008, 21.05], [2.613, 4.006, 22.577], [5.055, 7.512, 22.523], [9.01, 5.758, 22.15], [8.763, 9.546, 17.401], [7.864, 4.008, 22.579], [2.287, 2.258, 20.762], [0.185, 2.47, 17.883], [7.776, 7.581, 17.385], [9.54, 5.52, 14.066], [7.333, 3.608, 17.354], [6.432, 0.166, 18.941], [2.614, 0.507, 22.576], [9.152, 7.452, 18.859], [7.536, 7.662, 15.347], [9.388, 4.221, 17.319], [7.536, 2.259, 20.763], [3.759, 5.757, 22.151], [3.76, 9.256, 22.15], [6.424, 4.009, 21.052], [0.201, 8.777, 15.017], [10.421, 5.849, 18.367], [10.42, 9.145, 18.469], [2.286, 9.258, 20.762], [3.746, 4.491, 17.803], [6.297, 7.634, 18.918], [8.576, 1.892, 17.619], [0.837, 4.012, 18.97], [1.831, 4.878, 14.219], [6.005, 3.944, 18.926], [5.749, 1.983, 17.272], [3.778, 7.61, 18.357], [4.26, 2.477, 18.426], [1.173, 0.508, 21.051], [9.01, 2.258, 22.152], [10.305, 4.013, 22.521], [10.259, 2.265, 20.566], [7.096, 5.664, 17.522], [7.865, 7.508, 22.576], [1.174, 7.508, 21.048], [9.01, 9.258, 22.151], [2.614, 7.506, 22.574], [10.258, 9.267, 20.565], [10.258, 5.767, 20.565], [4.905, 9.308, 18.524], [9.089, 8.202, 12.696], [0.714, 0.586, 18.839], [9.289, 7.417, 14.527], [2.286, 5.756, 20.762], [3.135, 5.482, 15.956], [6.424, 7.508, 21.05], [1.322, 5.355, 16.835], [6.423, 0.507, 21.05], [4.903, 6.365, 16.236], [7.537, 5.757, 20.764], [10.305, 7.513, 22.521], [2.502, 7.563, 15.982], [3.759, 2.257, 22.152], [5.009, 2.264, 20.568], [5.054, 4.012, 22.523], [5.055, 0.509, 22.522], [5.008, 5.766, 20.567], [8.293, 0.701, 13.728], [0.481, 10.17, 14.358], [6.138, 0.48, 13.902], [3.881, 3.604, 15.245], [3.668, 0.405, 18.626], [5.979, 9.205, 16.78], [6.678, 3.55, 15.536], [1.725, 9.437, 17.361], [5.125, 1.591, 14.302], [1.805, 0.086, 14.958], [2.423, 7.914, 17.569], [2.202, 0.425, 17.971], [9.731, 0.179, 13.324], [2.363, 1.935, 15.343], [5.642, 7.992, 15.147], [1.694, 9.026, 15.697]]}, "structure_after_r2SCAN": {"cell_angstrom": [10.5, 10.5, 28.0], "elements": "O Si O Si O O O Si Si Si Si O O O O O O O Si O O O O O O O O Si Si O O O Si Si Si Si O O O O O Si O Si Si O O Si O O O Si Si Si O O Si O O O O O O O O O O Si Si O O Si O O O Hf Hf O O O O Hf Hf O O Hf O O O Hf Hf O Hf O O O O O O Hf Hf Hf O Hf Hf O O O O O O O O O Hf Hf Hf O O O O Hf Hf O O O Hf O O Hf O Hf Hf O Hf O O O O Hf O O O O Be Be Be O O O O O O O Be Be O Mg Mg Be", "tags": "0001110010001000011100110010001011000011000011100001111111001111101111101221112211222212211111211122221112111111111222212222221111212121221222221111111111111111", "positions_angstrom": [[5.39, 8.342, 6.055], [2.246, 3.444, 6.139], [2.34, 6.485, 8.123], [2.541, 9.266, 11.488], [9.017, 5.322, 10.83], [7.556, 0.27, 14.834], [1.194, 2.421, 5.421], [0.856, 8.887, 6.637], [7.752, 4.478, 10.31], [4.861, 2.137, 6.753], [2.404, 6.354, 6.494], [0.125, 1.775, 7.746], [7.221, 0.377, 10.208], [1.341, 10.381, 6.2], [5.27, 7.155, 8.37], [6.27, 3.005, 6.765], [5.158, 4.375, 8.614], [3.361, 3.086, 10.336], [2.514, 1.884, 11.069], [5.881, 9.238, 13.393], [3.773, 2.955, 5.846], [7.704, 4.504, 8.649], [9.558, 9.818, 10.619], [3.734, 5.05, 12.084], [3.962, 6.274, 6.125], [1.108, 8.76, 8.235], [2.506, 8.259, 10.211], [6.443, 4.4, 7.618], [5.823, 9.786, 6.668], [7.312, 9.922, 6.08], [5.691, 2.362, 10.577], [1.628, 7.661, 5.899], [5.36, 5.213, 12.254], [5.487, 2.971, 14.437], [0.986, 2.712, 8.726], [5.941, 8.342, 9.226], [6.418, 5.698, 6.626], [5.719, 9.681, 8.297], [3.004, 0.341, 11.277], [1.079, 9.238, 12.151], [4.353, 1.982, 8.304], [0.433, 1.247, 6.243], [5.031, 0.62, 6.195], [8.786, 10.09, 6.632], [9.969, 9.382, 12.101], [5.344, 8.441, 10.723], [3.541, 8.56, 12.532], [1.553, 7.498, 9.136], [9.752, 8.802, 6.369], [9.444, 0.815, 5.78], [1.853, 4.984, 5.804], [2.32, 4.365, 12.546], [0.065, 5.159, 10.407], [5.126, 8.311, 12.321], [2.265, 2.682, 12.499], [0.636, 2.493, 15.572], [7.095, 1.708, 11.094], [8.086, 2.954, 10.795], [0.121, 3.906, 9.373], [8.699, 10.322, 8.248], [7.557, 8.325, 9.482], [5.492, 6.766, 12.858], [7.348, 1.152, 12.596], [0.395, 6.631, 9.804], [1.316, 1.751, 9.998], [2.088, 3.343, 7.738], [1.144, 4.893, 11.578], [8.267, 9.789, 9.666], [4.707, 3.021, 9.47], [6.371, 5.124, 10.961], [5.802, 4.003, 13.186], [5.295, 6.881, 6.768], [9.842, 6.351, 16.279], [8.095, 0.209, 22.315], [7.767, 8.959, 20.502], [5.385, 5.612, 18.066], [7.472, 0.133, 16.854], [1.389, 7.172, 18.513], [10.536, 0.214, 22.264], [5.238, 8.965, 20.306], [2.536, 1.705, 17.166], [10.668, 4.436, 15.286], [1.404, 3.709, 20.791], [2.844, 3.707, 22.317], [5.285, 7.213, 22.264], [9.24, 5.459, 21.891], [8.984, 9.253, 17.153], [8.095, 3.709, 22.319], [2.517, 1.959, 20.503], [0.406, 2.193, 17.628], [7.985, 7.284, 17.144], [9.744, 5.283, 13.803], [7.539, 3.319, 17.102], [6.634, -0.123, 18.709], [2.845, 0.208, 22.317], [9.375, 7.167, 18.601], [7.724, 7.378, 15.108], [9.597, 3.941, 17.109], [7.767, 1.96, 20.504], [3.989, 5.458, 21.892], [3.99, 8.957, 21.891], [6.654, 3.71, 20.792], [0.392, 8.525, 14.824], [10.627, 5.549, 18.14], [10.642, 8.858, 18.212], [2.517, 8.959, 20.502], [3.96, 4.21, 17.604], [6.513, 7.347, 18.664], [8.802, 1.611, 17.368], [1.058, 3.713, 18.727], [1.988, 4.782, 14.088], [6.231, 3.645, 18.678], [5.967, 1.708, 17.042], [3.98, 7.318, 18.124], [4.475, 2.194, 18.192], [1.403, 0.209, 20.791], [9.241, 1.959, 21.892], [10.536, 3.714, 22.261], [10.49, 1.966, 20.307], [7.327, 5.367, 17.286], [8.095, 7.209, 22.316], [1.404, 7.209, 20.789], [9.24, 8.959, 21.891], [2.844, 7.207, 22.315], [10.488, 8.968, 20.305], [10.488, 5.468, 20.306], [5.093, 9.012, 18.277], [9.189, 8.073, 12.534], [0.936, 0.302, 18.584], [9.479, 7.163, 14.299], [2.517, 5.457, 20.502], [3.308, 5.261, 15.781], [6.654, 7.209, 20.791], [1.51, 5.085, 16.644], [6.654, 0.208, 20.79], [5.119, 6.089, 16.035], [7.767, 5.458, 20.505], [10.536, 7.214, 22.262], [2.72, 7.317, 15.751], [3.99, 1.958, 21.893], [5.239, 1.964, 20.308], [5.285, 3.713, 22.264], [5.285, 0.21, 22.263], [5.238, 5.467, 20.307], [8.411, 0.608, 13.624], [0.646, 9.947, 14.214], [6.255, 0.317, 13.791], [4.021, 3.415, 15.038], [3.882, 0.132, 18.378], [6.19, 8.924, 16.561], [6.844, 3.316, 15.298], [1.958, 9.164, 17.127], [5.212, 1.429, 14.074], [1.997, -0.156, 14.752], [2.624, 7.644, 17.349], [2.416, 0.156, 17.721], [9.838, 0.05, 13.285], [2.55, 1.699, 15.101], [5.825, 7.718, 14.96], [1.906, 8.77, 15.474]]}, "run_times": ["melt and quench of 2 cells with the learned potential PET-MAD, 64 runs (160 atoms): 1,995 to 9,053 s each on 4 vCPUs (AMD EPYC, Intel Xeon).", "r²SCAN relaxation, 128 runs (160 atoms): 138 to 1,126 s each on 16 vCPUs (AMD EPYC, Intel Xeon).", "HSE06 single point, 4 runs (160 atoms): 583 to 738 s each on 16 vCPUs (Intel Xeon)."]}